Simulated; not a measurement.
{"formula": "Mn", "space_group": "C2/m", "property": "orbital make-up of the electronic states", "method": {"name": "r²SCAN, with Löwdin's projections of the states", "program": "our DFT code", "known_error": "In our tests on 61 crystals, our DFT code and VASP agreed within 0.05 eV on a centre and 1 point on a share nine times in ten, but another choice of orbitals often changes a share by 10 to 60% of itself, and typically moves a centre by 0.1 eV, or by 0.3 for an early metal's d and 0.7 for a metal's p."}, "notes": ["Our DFT code projects the states on free atoms' orbitals, made orthogonal by Löwdin's method, and our own script averages over energy, so counts and shares are approximate.", "A shell's centre is the mean energy of the middle 80% of its filled states, over all its element's atoms, and its marks are the means around their 10% and 90% points. Its count includes its share of the bonds, so a formally empty shell has one too.", "Energies are from the Fermi level, and states are counted down to −12 eV. A shell may have gaps between its marks, so its centre is a mean and needn't be a level. Weight in a distant band can pull a mark far out, and the centre too.", "Densities of states are of both spins, and are converged to about 5%, except beside narrow peaks and in dips. Those at the Fermi level are averaged over about 0.1 eV, so beside a steep edge they take in its tail.", "The rest of the states lies in shells that aren't named, such as most elements' outer s, or in no orbital, as between the atoms. Most metals' empty p shells aren't projected on, so their neighbours' counts and shares take in part of that weight.", "The remaining notes are on the crystal's structure and ground state.", "r²SCAN can give a metal moments that are too large, or that the real one lacks, and can choose the wrong order.", "r²SCAN's large moments on Mn made several metals' volumes over 5% too large in our tests."], "values": {"filled_shells": {"Mn 3d": {"electrons_per_atom": 5.6, "centre_eV": -3.45, "lower_mark_eV": -4.6, "upper_mark_eV": -1.4}}, "states_at_the_fermi_level_per_eV_per_atom": 0.65, "mean_states_per_eV_per_atom_in_ranges_from_the_fermi_level": {"−1.5 to 0 eV": 0.64, "−0.3 to 0 eV": 0.7, "0 to 0.3 eV": 0.62, "0 to 1.5 eV": 1.23}, "shares_at_the_fermi_level_percent": {"Mn 3d": 74, "the rest": 26}, "states_at_the_fermi_level_per_eV_per_atom_of_its_element": {"Mn 3d": 0.48}}, "structure": {"cell": {"a": 4.599, "b": 2.877, "c": 6.891, "beta": 104.79}, "sites": [["Mn", "2a", 0, 0, 0], ["Mn", "4i", 0.2631, 0, 0.6663]], "relaxed_in": "r²SCAN", "starting_structure": "a calculated one from the Alexandria database"}, "ground_state": {"method": "r²SCAN", "program": "our DFT code", "energy_above_hull_meV_per_atom": 8, "magnetic_order": "antiferromagnetic"}, "notes_on_the_results": {"notes": ["Within 1.5 eV of the Fermi level the density of states, per eV and atom and averaged over about 0.1 eV, is highest (1.88) at +0.75 eV. Within 1.5 eV of the Fermi level it is lowest (0.47) at the lower end of that range.", "The remaining notes are on the crystal's structure and ground state.", "The crystal's relaxation began in space group R-3m with 3 atoms in the primitive cell, and didn't keep that symmetry.", "Another structure of this formula, in space group Im-3m, lies 8 meV per atom below the crystal."]}, "run_times": {"this_property": ["Our DFT code, r²SCAN single point with density of states (6 atoms, 576 k-points, 3,450-point k-mesh for the density of states, spin-polarised): 28 s on 16 vCPUs (AMD EPYC)."]}}